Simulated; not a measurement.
{"formula": "NaPdH2F8", "space_group": "P-1", "property": "magnetic ground state among collinear orders", "method": {"name": "r²SCAN+rVV10", "program": "dft", "known_error": "On insulators without a U in our tests, it told rightly whether a magnet has a net moment or is an antiferromagnet in 124 of 135, missed measured ordered moments by 0.4 μB on average, and gave an order to 9 of 22 that really have none. Its competing phases and elements may have used any of our builds. Put on one zero, their energies agreed within 0.13 meV per atom in nine of ten, but about one magnetic run in fifty ended in another state."}, "notes": ["The moments are spins alone, and a site's is that within a sphere whose radius is about 0.4 of its atom's shortest bond.", "A label such as F1 counts that element's sites, in the structure's order.", "Without a U, the gap in r²SCAN+rVV10 of a compound with moments on an open d shell can be several times too narrow."], "caution": "Some of these results are doubtful; see the notes after them.", "structure": {"cell": {"a": 4.615, "b": 4.805, "c": 6.698, "alpha": 95.31, "beta": 91.25, "gamma": 107.61}, "sites": [["Na", "1a", 0, 0, 0], ["Pd", "1b", 0, 0, 0.5], ["H", "2i", 0.2829, 0.5607, 0.8331], ["F", "2i", 0.2339, 0.2174, 0.31], ["F", "2i", 0.2417, 0.2368, 0.725], ["F", "2i", 0.2406, 0.7529, 0.4925], ["F", "2i", 0.2989, 0.7048, 0.9432]], "relaxed_in": "r²SCAN+rVV10", "starting_structure": "a calculated one from the Alexandria database"}, "values": {"magnetic_order": "ferromagnetic", "kind_of_order_is_decided_in_this_method": false, "net_moment_μB_per_formula_unit": 1.0, "magnetisation_T": 0.083, "site_moments_μB": {"Pd": 0.36, "F1": 0.09, "F3": 0.17}, "list_of_orders": [{"order": "parallel spins", "energy_meV_per_magnetic_atom": 0}, {"order": "spins opposed in none of the Pd–Pd pairs at 4.61 Å, none at 4.80 Å and all at 6.70 Å", "energy_meV_per_magnetic_atom": 0.0}, {"order": "spins opposed in none of the Pd–Pd pairs at 4.61 Å, all at 4.80 Å and half at 6.70 Å", "energy_meV_per_magnetic_atom": 3.6}, {"order": "spins opposed in none of the Pd–Pd pairs at 4.61 Å, all at 4.80 Å and none at 6.70 Å", "energy_meV_per_magnetic_atom": 3.7}, {"order": "spins opposed in all of the Pd–Pd pairs at 4.61 Å, none at 4.80 Å and all at 6.70 Å", "energy_meV_per_magnetic_atom": 3.7}]}, "ground_state": {"method": "r²SCAN+rVV10", "program": "dft", "energy_above_hull_meV_per_atom": 22}, "notes_on_the_results": {"notes": ["By their coarse meshes of k-points, the list's energies can be several meV off.", "The magnetic order is undecided, since the lowest states are too close to rank with confidence. One of them has opposed spins and no net moment, and the values are for another.", "This is the lowest state found from 14 collinear starts. The list's distances and energies, per Pd, are from rougher runs with fewer k-points, on the structure relaxed from parallel spins. With the full k-points, and relaxed only where that promised a gain, the best other state lies within 0.1 meV per Pd of it. In the rougher runs, an opposed order at +3.7 meV per Pd has a gap in r²SCAN+rVV10 that is 0.12 eV wider than parallel spins'. The list leaves out further states, from +3.7 up."]}}